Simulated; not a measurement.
{"formula": "GdOs2CP", "space_group": "Cmcm", "property": "relaxed structure and formation energy", "method": {"name": "r²SCAN", "program": "our DFT code", "known_error": "On compounds other than oxides and halides in our tests, it missed measured formation enthalpies by 0.06 eV per atom and volumes by 1.6% on average. Its competing phases and elements may have used one too. Put on one zero, their energies agreed within 0.13 meV per atom in nine of ten, but about one magnetic run in fifty ended in another state."}, "notes": ["A learned potential took the relaxation's first steps, and DFT finished it. No distortion of lower symmetry was looked for, except any that an order of spins or orbitals brings, so the crystal may be unstable against one.", "The values with spin–orbit coupling rest on a further run, with no atom moved and the spins started along c. All the others leave it out. In our tests on six compounds, our DFT code and VASP differed by 0.01 eV per atom on average in the coupling's effect on the formation energy.", "The hull is built from a list of measured and predicted phases of these elements, in the same method. Most of those were relaxed by a learned potential and then loosely by DFT, which in a few left the potential's cell as it was.", "In our tests the cohesive energies of 22 transition metals missed by 0.4 eV per atom on average, and a compound carries its elements' errors in proportion.", "The states at the Fermi level are averaged over about 0.1 eV.", "Our list of phases has no other structure of this formula, so none was compared.", "r²SCAN can choose the wrong magnetic order in a metal."], "values": {"formation_energy_eV_per_atom": -0.564, "energy_above_hull_meV_per_atom": 152, "cohesive_energy_eV_per_atom": 6.82, "band_gap_eV": 0.0, "states_at_fermi_level_per_eV_per_atom": 0.32, "unenhanced_sommerfeld_coefficient_mJ_per_K2_per_mol_of_atoms": 0.75, "density_g_per_cm3": 12.92, "volume_Å3_per_atom": 14.92, "magnetic_order": "antiferromagnetic", "kind_of_order_is_decided_in_this_method": true, "net_moment_μB_per_formula_unit": 0.0, "formation_energy_with_spin_orbit_eV_per_atom": -0.549, "band_gap_with_spin_orbit_eV": 0.0, "states_at_fermi_level_with_spin_orbit_per_eV_per_atom": 0.34, "dimensions_of_bonding": 3, "is_polar": false, "nearest_neighbours_Å": {"Os–C": 1.88, "Os–P": 2.42, "Gd–C": 2.65}, "neighbours": {"Gd": "4 C at 2.65 Å, 3 P (1 at 3.04 and 2 at 3.14 Å), 10 Os (4 at 3.17, 4 at 3.33 and 2 at 3.47 Å) and 2 Gd at 3.65 Å", "Os": "1 C at 1.88 Å, 3 P (1 at 2.42 and 2 at 2.47 Å), 3 Os (2 at 2.76 and 1 at 2.77 Å) and 5 Gd (2 at 3.17, 2 at 3.33 and 1 at 3.47 Å) [OsCP₃ tetrahedron, angles 102 to 113°]", "C": "2 Os at 1.88 Å (180° apart) and 4 Gd at 2.65 Å", "P": "6 Os (2 at 2.42 and 4 at 2.47 Å) and 3 Gd (1 at 3.04 and 2 at 3.14 Å)"}, "lowest_mixture_of_other_formulas": [{"formula": "GdP", "space_group": "Fm-3m", "share_of_atoms": 0.4, "formation_energy_eV_per_atom": -1.79, "structure_is_from": "the Materials Project"}, {"formula": "Os", "share_of_atoms": 0.4}, {"formula": "C", "share_of_atoms": 0.2}], "energy_above_that_mixture_meV_per_atom": 152}, "structure": {"cell": {"a": 3.844, "b": 11.034, "c": 7.037}, "sites": [["Gd", "4c", 0, 0.4552, 0.25], ["Os", "8f", 0, 0.1667, 0.0532], ["C", "4a", 0, 0, 0], ["P", "4c", 0, 0.7303, 0.25]], "relaxed_in": "r²SCAN", "before_relaxation": {"source": "a calculated one from the Open Quantum Materials Database", "space_group": "Cmcm", "cell": {"a": 3.855, "b": 11.099, "c": 7.072}, "sites": [["Gd", "4c", 0, 0.4555, 0.25], ["Os", "8f", 0, 0.1665, 0.0531], ["C", "4a", 0, 0, 0], ["P", "4c", 0, 0.7305, 0.25]]}}, "notes_on_the_results": {"notes": ["Through its 4 C and 3 P, Gd shares faces with 2 Gd, edges with 2 Gd and 10 Os, and corners with 8 Gd and 6 Os. Through its 1 C and 3 P, Os shares edges with 5 Gd and 3 Os, and corners with 3 Gd and 10 Os (Os–C/P–Os 102 to 180°).", "The formation energy is relative to ferromagnetic hcp Gd, hcp Os, graphite and black P (measured enthalpies usually start from red P or else from white P, which lies higher)."]}, "run_times": {"relaxation_and_ground_state": ["Our DFT code, r²SCAN single point, 5 runs (10 atoms, spin-polarised): from 18 s (72 k-points) to 34 s (300 k-points, light settings) on 4 vCPUs (AMD EPYC), summing to 2.1 min.", "Our DFT code, r²SCAN single point, 9 runs (spin-polarised): from 17 s (20 atoms, 150 k-points, light settings) to 27 s (10 atoms, 600 k-points) on 16 vCPUs (AMD EPYC), summing to 3.1 min.", "Our DFT code, r²SCAN relaxation, 3 runs (10 atoms, spin-polarised): from 17 s (240 k-points, 5 steps) to 36 s (600 k-points, 4 steps) on 16 vCPUs (AMD EPYC), summing to 83 s.", "Our DFT code, r²SCAN single point with band energies (10 atoms, 600 k-points, bands at 286 k-points, spin-polarised): 49 s on 16 vCPUs (AMD EPYC).", "Our DFT code, r²SCAN single point with density of states (10 atoms, 144 k-points, 1,152-point k-mesh for the density of states, spin-polarised): 24 s on 16 vCPUs (AMD EPYC).", "Our DFT code, r²SCAN+SOC single point with density of states (10 atoms, 144 k-points, 1,152-point k-mesh for the density of states): 3.8 min on 16 vCPUs (AMD EPYC).", "Together these used 2.7 vCPU-hours."]}}